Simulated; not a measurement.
{"series": "A free film of polar orthorhombic (Pca2₁) HfO2 with (101) faces, at its crystal's own lattice, with 3 × (H2O taken up) on each face of the cell, with 1 × (H⁺ taken off on the polarisation's positive face and H⁺ added on its negative one) in the cell", "what_changes": "the thickness", "about": "These values are gathered from the members' own records, and the series may have further members that aren't given here. A pair of members is compared in the methods that have both. The methods disagree on it if two put it in opposite orders, each by more than any stated margin, and it's otherwise too close to tell if one is within that margin. Signs are counted likewise. A percentage is null where the mean size is within the margin. Agreement between methods doesn't show that they're right.", "quantities": [{"quantity": "the mean surface energy of its two faces, against free H2O at 0 K, in J/m²", "methods_and_checks": ["Single points, in VASP unless another code is named, on r²SCAN+rVV10 structures that the learned potential PET-MAD searched, at 0 K with static nuclei. One-shot HSE06 is HSE06's energy and levels on r²SCAN+rVV10's orbitals, without self-consistency. It hasn't been checked against measurements. A search with twice the effort, from another seed, found a lower form, by over 0.02 J/m², in 3 of 34 films with an ending or moved ions that keep their phase. The largest gain was 0.09 J/m², or 8% of their mean surface energy. The records give the forms so found, but a film with no such start may have missed as much."], "members": [{"member": "4 layers", "note": "The bare film that its change counts from is only metastable, 0.19 J/m² over one that has left the phase, in r²SCAN+rVV10.", "r²SCAN+rVV10": -0.1, "r²SCAN": -0.149, "PBEsol": -0.177, "LDA": -0.455, "one-shot HSE06": -0.033, "HSE06": -0.039}, {"member": "6 layers", "note": "The bare film that its change counts from is only metastable, 0.08 J/m² over one that has left the phase, in r²SCAN+rVV10.", "r²SCAN+rVV10": -0.093, "r²SCAN": -0.147, "PBEsol": -0.197, "LDA": -0.466, "one-shot HSE06": -0.029, "HSE06": -0.035}, {"member": "8 layers", "note": "The bare film that its change counts from is only metastable, 0.27 J/m² over one that has left the phase, in r²SCAN+rVV10. Some of its molecules are on no cation, and its levels depend on how those are turned, so they aren't compared.", "r²SCAN+rVV10": -0.078, "r²SCAN": -0.151, "PBEsol": -0.192, "LDA": -0.441, "one-shot HSE06": -0.066}, {"member": "12 layers", "note": "The bare film that its change counts from is only metastable, 0.42 J/m² over one that has left the phase, in r²SCAN+rVV10. Some of its molecules are on no cation, and its levels depend on how those are turned, so they aren't compared.", "r²SCAN+rVV10": -0.076, "r²SCAN": -0.148, "PBEsol": -0.192, "LDA": -0.443, "one-shot HSE06": -0.063}], "agreement": {"margin": 0.02, "all methods": {"on_each_member's_sign": {"agree": 4, "disagree": 0}, "on_each_pair's_order": {"agree": 0, "disagree": 4, "too_close_to_tell": 2}}, "r²SCAN against r²SCAN+rVV10": {"on_each_member's_sign": {"agree": 4, "disagree": 0}, "on_each_pair's_order": {"agree": 0, "disagree": 0, "too_close_to_tell": 6}, "mean_difference": -0.062, "mean_absolute_difference_as_percent_of_the_mean_size": 71.5, "mean_absolute_difference_in_changes_between_members_as_percent_of_their_mean_size": null}, "PBEsol against r²SCAN+rVV10": {"on_each_member's_sign": {"agree": 4, "disagree": 0}, "on_each_pair's_order": {"agree": 0, "disagree": 0, "too_close_to_tell": 6}, "mean_difference": -0.103, "mean_absolute_difference_as_percent_of_the_mean_size": 118.4, "mean_absolute_difference_in_changes_between_members_as_percent_of_their_mean_size": null}, "LDA against r²SCAN+rVV10": {"on_each_member's_sign": {"agree": 4, "disagree": 0}, "on_each_pair's_order": {"agree": 0, "disagree": 0, "too_close_to_tell": 6}, "mean_difference": -0.364, "mean_absolute_difference_as_percent_of_the_mean_size": 420.2, "mean_absolute_difference_in_changes_between_members_as_percent_of_their_mean_size": null}, "one-shot HSE06 against r²SCAN+rVV10": {"on_each_member's_sign": {"agree": 4, "disagree": 0}, "on_each_pair's_order": {"agree": 0, "disagree": 2, "too_close_to_tell": 4}, "mean_difference": 0.039, "mean_absolute_difference_as_percent_of_the_mean_size": 45.0, "mean_absolute_difference_in_changes_between_members_as_percent_of_their_mean_size": null}, "HSE06 against r²SCAN+rVV10": {"on_each_member's_sign": {"agree": 2, "disagree": 0}, "on_each_pair's_order": {"agree": 0, "disagree": 0, "too_close_to_tell": 1}, "mean_difference": 0.0595, "mean_absolute_difference_as_percent_of_the_mean_size": 61.7, "mean_absolute_difference_in_changes_between_members_as_percent_of_their_mean_size": null}}}, {"quantity": "the film's energy over the compound's usual crystal, against free H2O at 0 K, in meV per cation", "methods_and_checks": ["Single points, in VASP unless another code is named, on r²SCAN+rVV10 structures that the learned potential PET-MAD searched, at 0 K with static nuclei. One-shot HSE06 is HSE06's energy and levels on r²SCAN+rVV10's orbitals, without self-consistency. It hasn't been checked against measurements. A search with twice the effort, from another seed, found a lower form, by over 0.02 J/m², in 3 of 34 films with an ending or moved ions that keep their phase. The largest gain was 0.09 J/m², or 8% of their mean surface energy. The records give the forms so found, but a film with no such start may have missed as much."], "members": [{"member": "4 layers", "note": "The bare film that its change counts from is only metastable, 0.19 J/m² over one that has left the phase, in r²SCAN+rVV10.", "r²SCAN+rVV10": -11.9, "r²SCAN": -23.1, "PBEsol": -40.4, "LDA": -210.1, "one-shot HSE06": 53.4, "HSE06": 50.3}, {"member": "6 layers", "note": "The bare film that its change counts from is only metastable, 0.08 J/m² over one that has left the phase, in r²SCAN+rVV10.", "r²SCAN+rVV10": 9.4, "r²SCAN": 6.1, "PBEsol": -14.7, "LDA": -127.7, "one-shot HSE06": 60.9, "HSE06": 59.2}, {"member": "8 layers", "note": "The bare film that its change counts from is only metastable, 0.27 J/m² over one that has left the phase, in r²SCAN+rVV10. Some of its molecules are on no cation, and its levels depend on how those are turned, so they aren't compared.", "r²SCAN+rVV10": 22.6, "r²SCAN": 18.8, "PBEsol": 5.5, "LDA": -76.5, "one-shot HSE06": 53.2}, {"member": "12 layers", "note": "The bare film that its change counts from is only metastable, 0.42 J/m² over one that has left the phase, in r²SCAN+rVV10. Some of its molecules are on no cation, and its levels depend on how those are turned, so they aren't compared.", "r²SCAN+rVV10": 30.4, "r²SCAN": 33.7, "PBEsol": 23.7, "LDA": -35.4, "one-shot HSE06": 60.0}], "agreement": {"margin": 3.0, "all methods": {"on_each_member's_sign": {"agree": 0, "disagree": 4}, "on_each_pair's_order": {"agree": 3, "disagree": 1, "too_close_to_tell": 2}}, "r²SCAN against r²SCAN+rVV10": {"on_each_member's_sign": {"agree": 4, "disagree": 0}, "on_each_pair's_order": {"agree": 6, "disagree": 0}, "mean_difference": -3.75, "mean_absolute_difference_as_percent_of_the_mean_size": 29.1, "mean_absolute_difference_in_changes_between_members_as_percent_of_their_mean_size": 31.4}, "PBEsol against r²SCAN+rVV10": {"on_each_member's_sign": {"agree": 3, "disagree": 1}, "on_each_pair's_order": {"agree": 6, "disagree": 0}, "mean_difference": -19.1, "mean_absolute_difference_as_percent_of_the_mean_size": 102.8, "mean_absolute_difference_in_changes_between_members_as_percent_of_their_mean_size": 51.7}, "LDA against r²SCAN+rVV10": {"on_each_member's_sign": {"agree": 1, "disagree": 3}, "on_each_pair's_order": {"agree": 6, "disagree": 0}, "mean_difference": -125.0, "mean_absolute_difference_as_percent_of_the_mean_size": 673.2, "mean_absolute_difference_in_changes_between_members_as_percent_of_their_mean_size": 310.6}, "one-shot HSE06 against r²SCAN+rVV10": {"on_each_member's_sign": {"agree": 3, "disagree": 1}, "on_each_pair's_order": {"agree": 3, "disagree": 1, "too_close_to_tell": 2}, "mean_difference": 44.2, "mean_absolute_difference_as_percent_of_the_mean_size": 238.2, "mean_absolute_difference_in_changes_between_members_as_percent_of_their_mean_size": 91.4}, "HSE06 against r²SCAN+rVV10": {"on_each_member's_sign": {"agree": 1, "disagree": 1}, "on_each_pair's_order": {"agree": 1, "disagree": 0}, "mean_difference": 56.0, "mean_absolute_difference_as_percent_of_the_mean_size": 525.8, "mean_absolute_difference_in_changes_between_members_as_percent_of_their_mean_size": 58.2}}}, {"quantity": "the film's gap, in eV", "methods_and_checks": ["Single points, in VASP unless another code is named, on r²SCAN+rVV10 structures that the learned potential PET-MAD searched, at 0 K with static nuclei. One-shot HSE06 is HSE06's energy and levels on r²SCAN+rVV10's orbitals, without self-consistency. The crystals' ionisation energies in HSE06, one-shot or self-consistent, against 9 from photoemission on oxides and GaN: 7% off on average (our mark is 10%), and 3 are too large in size; the changes between them are 71% off (mark 50%), and 24 of 27 go the right way. This missed our marks. A search with twice the effort, from another seed, found a lower form, by over 0.02 J/m², in 3 of 34 films with an ending or moved ions that keep their phase. The largest gain was 0.09 J/m², or 8% of their mean surface energy. The records give the forms so found, but a film with no such start may have missed as much. With hydrogen on the faces, the levels depend on which of several nearly tied arrangements is lowest. In 33 of our first 94 watered films with several forms, those within 0.1 eV of each other differed by over 0.5 eV in the vacuum's step, and by up to 1.9 eV, or 30% of an ionisation energy. One-shot gaps are wider than self-consistent ones by 10% in TiO2, 32% in CeO2, and within 5% of them in our other compounds that had both."], "members": [{"member": "4 layers", "note": "The bare film that its change counts from is only metastable, 0.19 J/m² over one that has left the phase, in r²SCAN+rVV10.", "r²SCAN+rVV10": 4.81, "one-shot HSE06": 5.65, "HSE06": 5.53}, {"member": "6 layers", "note": "The bare film that its change counts from is only metastable, 0.08 J/m² over one that has left the phase, in r²SCAN+rVV10.", "r²SCAN+rVV10": 4.55, "one-shot HSE06": 5.32, "HSE06": 5.24}, {"member": "8 layers", "note": "The bare film that its change counts from is only metastable, 0.27 J/m² over one that has left the phase, in r²SCAN+rVV10. Some of its molecules are on no cation, and its levels depend on how those are turned, so they aren't compared."}, {"member": "12 layers", "note": "The bare film that its change counts from is only metastable, 0.42 J/m² over one that has left the phase, in r²SCAN+rVV10. Some of its molecules are on no cation, and its levels depend on how those are turned, so they aren't compared."}], "agreement": {"margin": 0.05, "all methods": {"on_each_member's_sign": {"agree": 2, "disagree": 0}, "on_each_pair's_order": {"agree": 1, "disagree": 0}}, "one-shot HSE06 against r²SCAN+rVV10": {"on_each_member's_sign": {"agree": 2, "disagree": 0}, "on_each_pair's_order": {"agree": 1, "disagree": 0}, "mean_difference": 0.805, "mean_absolute_difference_as_percent_of_the_mean_size": 17.2, "mean_absolute_difference_in_changes_between_members_as_percent_of_their_mean_size": 26.9}, "HSE06 against r²SCAN+rVV10": {"on_each_member's_sign": {"agree": 2, "disagree": 0}, "on_each_pair's_order": {"agree": 1, "disagree": 0}, "mean_difference": 0.705, "mean_absolute_difference_as_percent_of_the_mean_size": 15.1, "mean_absolute_difference_in_changes_between_members_as_percent_of_their_mean_size": 11.5}}}, {"quantity": "the crystal's ionisation energy through the film's faces, as their mean, in eV", "methods_and_checks": ["Single points, in VASP unless another code is named, on r²SCAN+rVV10 structures that the learned potential PET-MAD searched, at 0 K with static nuclei. One-shot HSE06 is HSE06's energy and levels on r²SCAN+rVV10's orbitals, without self-consistency. The crystals' ionisation energies in HSE06, one-shot or self-consistent, against 9 from photoemission on oxides and GaN: 7% off on average (our mark is 10%), and 3 are too large in size; the changes between them are 71% off (mark 50%), and 24 of 27 go the right way. This missed our marks. A search with twice the effort, from another seed, found a lower form, by over 0.02 J/m², in 3 of 34 films with an ending or moved ions that keep their phase. The largest gain was 0.09 J/m², or 8% of their mean surface energy. The records give the forms so found, but a film with no such start may have missed as much. With hydrogen on the faces, the levels depend on which of several nearly tied arrangements is lowest. In 33 of our first 94 watered films with several forms, those within 0.1 eV of each other differed by over 0.5 eV in the vacuum's step, and by up to 1.9 eV, or 30% of an ionisation energy. One-shot gaps are wider than self-consistent ones by 10% in TiO2, 32% in CeO2, and within 5% of them in our other compounds that had both."], "members": [{"member": "4 layers", "note": "The bare film that its change counts from is only metastable, 0.19 J/m² over one that has left the phase, in r²SCAN+rVV10.", "r²SCAN+rVV10": 6.23, "one-shot HSE06": 6.98, "HSE06": 6.97}, {"member": "6 layers", "note": "The bare film that its change counts from is only metastable, 0.08 J/m² over one that has left the phase, in r²SCAN+rVV10.", "r²SCAN+rVV10": 5.48, "one-shot HSE06": 6.23, "HSE06": 6.19}, {"member": "8 layers", "note": "The bare film that its change counts from is only metastable, 0.27 J/m² over one that has left the phase, in r²SCAN+rVV10. Some of its molecules are on no cation, and its levels depend on how those are turned, so they aren't compared."}, {"member": "12 layers", "note": "The bare film that its change counts from is only metastable, 0.42 J/m² over one that has left the phase, in r²SCAN+rVV10. Some of its molecules are on no cation, and its levels depend on how those are turned, so they aren't compared."}], "agreement": {"margin": 0.05, "all methods": {"on_each_member's_sign": {"agree": 2, "disagree": 0}, "on_each_pair's_order": {"agree": 1, "disagree": 0}}, "one-shot HSE06 against r²SCAN+rVV10": {"on_each_member's_sign": {"agree": 2, "disagree": 0}, "on_each_pair's_order": {"agree": 1, "disagree": 0}, "mean_difference": 0.75, "mean_absolute_difference_as_percent_of_the_mean_size": 12.8, "mean_absolute_difference_in_changes_between_members_as_percent_of_their_mean_size": 0.0}, "HSE06 against r²SCAN+rVV10": {"on_each_member's_sign": {"agree": 2, "disagree": 0}, "on_each_pair's_order": {"agree": 1, "disagree": 0}, "mean_difference": 0.725, "mean_absolute_difference_as_percent_of_the_mean_size": 12.4, "mean_absolute_difference_in_changes_between_members_as_percent_of_their_mean_size": 4.0}}}, {"quantity": "the energy of the change from the bare film, against free H2O at 0 K, in eV for the whole cell", "methods_and_checks": ["Single points, in VASP unless another code is named, on r²SCAN+rVV10 structures that the learned potential PET-MAD searched, at 0 K with static nuclei. One-shot HSE06 is HSE06's energy and levels on r²SCAN+rVV10's orbitals, without self-consistency. It hasn't been checked against measurements. A search with twice the effort, from another seed, found a lower form, by over 0.02 J/m², in 3 of 34 films with an ending or moved ions that keep their phase. The largest gain was 0.09 J/m², or 8% of their mean surface energy. The records give the forms so found, but a film with no such start may have missed as much."], "members": [{"member": "4 layers", "note": "The bare film that its change counts from is only metastable, 0.19 J/m² over one that has left the phase, in r²SCAN+rVV10.", "r²SCAN+rVV10": -10.424, "r²SCAN": -9.52, "PBEsol": -9.016, "LDA": -11.243, "one-shot HSE06": -8.292, "HSE06": -8.288}, {"member": "6 layers", "note": "The bare film that its change counts from is only metastable, 0.08 J/m² over one that has left the phase, in r²SCAN+rVV10.", "r²SCAN+rVV10": -11.073, "r²SCAN": -10.132, "PBEsol": -9.757, "LDA": -12.082, "one-shot HSE06": -8.913, "HSE06": -8.908}, {"member": "8 layers", "note": "The bare film that its change counts from is only metastable, 0.27 J/m² over one that has left the phase, in r²SCAN+rVV10. Some of its molecules are on no cation, and its levels depend on how those are turned, so they aren't compared.", "r²SCAN+rVV10": -11.12, "r²SCAN": -10.218, "PBEsol": -9.822, "LDA": -12.025, "one-shot HSE06": -9.073}, {"member": "12 layers", "note": "The bare film that its change counts from is only metastable, 0.42 J/m² over one that has left the phase, in r²SCAN+rVV10. Some of its molecules are on no cation, and its levels depend on how those are turned, so they aren't compared.", "r²SCAN+rVV10": -11.787, "r²SCAN": -10.817, "PBEsol": -10.456, "LDA": -12.745, "one-shot HSE06": -9.611}], "agreement": {"margin": 0.03, "all methods": {"on_each_member's_sign": {"agree": 4, "disagree": 0}, "on_each_pair's_order": {"agree": 5, "disagree": 1}}, "r²SCAN against r²SCAN+rVV10": {"on_each_member's_sign": {"agree": 4, "disagree": 0}, "on_each_pair's_order": {"agree": 6, "disagree": 0}, "mean_difference": 0.929, "mean_absolute_difference_as_percent_of_the_mean_size": 8.4, "mean_absolute_difference_in_changes_between_members_as_percent_of_their_mean_size": 5.8}, "PBEsol against r²SCAN+rVV10": {"on_each_member's_sign": {"agree": 4, "disagree": 0}, "on_each_pair's_order": {"agree": 6, "disagree": 0}, "mean_difference": 1.34, "mean_absolute_difference_as_percent_of_the_mean_size": 12.1, "mean_absolute_difference_in_changes_between_members_as_percent_of_their_mean_size": 8.3}, "LDA against r²SCAN+rVV10": {"on_each_member's_sign": {"agree": 4, "disagree": 0}, "on_each_pair's_order": {"agree": 5, "disagree": 1}, "mean_difference": -0.923, "mean_absolute_difference_as_percent_of_the_mean_size": 8.3, "mean_absolute_difference_in_changes_between_members_as_percent_of_their_mean_size": 15.1}, "one-shot HSE06 against r²SCAN+rVV10": {"on_each_member's_sign": {"agree": 4, "disagree": 0}, "on_each_pair's_order": {"agree": 6, "disagree": 0}, "mean_difference": 2.13, "mean_absolute_difference_as_percent_of_the_mean_size": 19.2, "mean_absolute_difference_in_changes_between_members_as_percent_of_their_mean_size": 10.0}, "HSE06 against r²SCAN+rVV10": {"on_each_member's_sign": {"agree": 2, "disagree": 0}, "on_each_pair's_order": {"agree": 1, "disagree": 0}, "mean_difference": 2.15, "mean_absolute_difference_as_percent_of_the_mean_size": 20.0, "mean_absolute_difference_in_changes_between_members_as_percent_of_their_mean_size": 4.5}}}, {"quantity": "the mean surface stress, in N/m", "methods_and_checks": ["Single points, in VASP unless another code is named, on r²SCAN+rVV10 structures that the learned potential PET-MAD searched, at 0 K with static nuclei. One-shot HSE06 is HSE06's energy and levels on r²SCAN+rVV10's orbitals, without self-consistency. It hasn't been checked against measurements. A search with twice the effort, from another seed, found a lower form, by over 0.02 J/m², in 3 of 34 films with an ending or moved ions that keep their phase. The largest gain was 0.09 J/m², or 8% of their mean surface energy. The records give the forms so found, but a film with no such start may have missed as much."], "members": [{"member": "4 layers", "note": "The bare film that its change counts from is only metastable, 0.19 J/m² over one that has left the phase, in r²SCAN+rVV10.", "r²SCAN+rVV10": -0.18}, {"member": "6 layers", "note": "The bare film that its change counts from is only metastable, 0.08 J/m² over one that has left the phase, in r²SCAN+rVV10.", "r²SCAN+rVV10": 0.73}, {"member": "8 layers", "note": "The bare film that its change counts from is only metastable, 0.27 J/m² over one that has left the phase, in r²SCAN+rVV10. Some of its molecules are on no cation, and its levels depend on how those are turned, so they aren't compared.", "r²SCAN+rVV10": -0.06}, {"member": "12 layers", "note": "The bare film that its change counts from is only metastable, 0.42 J/m² over one that has left the phase, in r²SCAN+rVV10. Some of its molecules are on no cation, and its levels depend on how those are turned, so they aren't compared.", "r²SCAN+rVV10": -0.09}]}, {"quantity": "the vacuum's level beside the polarisation's negative face, over that beside its positive one, in eV", "methods_and_checks": ["Single points, in VASP unless another code is named, on r²SCAN+rVV10 structures that the learned potential PET-MAD searched, at 0 K with static nuclei. One-shot HSE06 is HSE06's energy and levels on r²SCAN+rVV10's orbitals, without self-consistency. It hasn't been checked against measurements. A search with twice the effort, from another seed, found a lower form, by over 0.02 J/m², in 3 of 34 films with an ending or moved ions that keep their phase. The largest gain was 0.09 J/m², or 8% of their mean surface energy. The records give the forms so found, but a film with no such start may have missed as much. With hydrogen on the faces, the levels depend on which of several nearly tied arrangements is lowest. In 33 of our first 94 watered films with several forms, those within 0.1 eV of each other differed by over 0.5 eV in the vacuum's step, and by up to 1.9 eV, or 30% of an ionisation energy."], "members": [{"member": "4 layers", "note": "The bare film that its change counts from is only metastable, 0.19 J/m² over one that has left the phase, in r²SCAN+rVV10.", "r²SCAN+rVV10": -1.15, "r²SCAN": -1.15, "PBEsol": -1.04, "LDA": -0.97}, {"member": "6 layers", "note": "The bare film that its change counts from is only metastable, 0.08 J/m² over one that has left the phase, in r²SCAN+rVV10.", "r²SCAN+rVV10": 0.19, "r²SCAN": 0.19, "PBEsol": 0.21, "LDA": 0.24}], "agreement": {"margin": 0.05, "all methods": {"on_each_member's_sign": {"agree": 2, "disagree": 0}, "on_each_pair's_order": {"agree": 1, "disagree": 0}}, "r²SCAN against r²SCAN+rVV10": {"on_each_member's_sign": {"agree": 2, "disagree": 0}, "on_each_pair's_order": {"agree": 1, "disagree": 0}, "mean_difference": 0.0, "mean_absolute_difference_as_percent_of_the_mean_size": 0.0, "mean_absolute_difference_in_changes_between_members_as_percent_of_their_mean_size": 0.0}, "PBEsol against r²SCAN+rVV10": {"on_each_member's_sign": {"agree": 2, "disagree": 0}, "on_each_pair's_order": {"agree": 1, "disagree": 0}, "mean_difference": 0.065, "mean_absolute_difference_as_percent_of_the_mean_size": 9.7, "mean_absolute_difference_in_changes_between_members_as_percent_of_their_mean_size": 6.7}, "LDA against r²SCAN+rVV10": {"on_each_member's_sign": {"agree": 2, "disagree": 0}, "on_each_pair's_order": {"agree": 1, "disagree": 0}, "mean_difference": 0.115, "mean_absolute_difference_as_percent_of_the_mean_size": 17.2, "mean_absolute_difference_in_changes_between_members_as_percent_of_their_mean_size": 9.7}}}, {"quantity": "the polar shift in the film's middle, as a percentage of the crystal's", "methods_and_checks": ["Single points, in VASP unless another code is named, on r²SCAN+rVV10 structures that the learned potential PET-MAD searched, at 0 K with static nuclei. One-shot HSE06 is HSE06's energy and levels on r²SCAN+rVV10's orbitals, without self-consistency. It hasn't been checked against measurements. A search with twice the effort, from another seed, found a lower form, by over 0.02 J/m², in 3 of 34 films with an ending or moved ions that keep their phase. The largest gain was 0.09 J/m², or 8% of their mean surface energy. The records give the forms so found, but a film with no such start may have missed as much. With hydrogen on the faces, the levels depend on which of several nearly tied arrangements is lowest. In 33 of our first 94 watered films with several forms, those within 0.1 eV of each other differed by over 0.5 eV in the vacuum's step, and by up to 1.9 eV, or 30% of an ionisation energy."], "members": [{"member": "4 layers", "note": "The bare film that its change counts from is only metastable, 0.19 J/m² over one that has left the phase, in r²SCAN+rVV10.", "r²SCAN+rVV10": 120.0}, {"member": "6 layers", "note": "The bare film that its change counts from is only metastable, 0.08 J/m² over one that has left the phase, in r²SCAN+rVV10.", "r²SCAN+rVV10": 106.0}, {"member": "8 layers", "note": "The bare film that its change counts from is only metastable, 0.27 J/m² over one that has left the phase, in r²SCAN+rVV10. Some of its molecules are on no cation, and its levels depend on how those are turned, so they aren't compared.", "r²SCAN+rVV10": 104.0}, {"member": "12 layers", "note": "The bare film that its change counts from is only metastable, 0.42 J/m² over one that has left the phase, in r²SCAN+rVV10. Some of its molecules are on no cation, and its levels depend on how those are turned, so they aren't compared.", "r²SCAN+rVV10": 105.0}]}]}